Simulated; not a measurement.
{"series": "Guests put into the same voids of amorphous Ni₅₀Ta₅₀, in which only the guest changes", "guest": "Y", "host": "amorphous Ni₅₀Ta₅₀", "what": "One extra Y atom, put in turn into each cell's roomiest void and the roomiest that lies 4.5 Å or more from that, and the lowest way that was found out of the place in which it comes to rest. That can be the site of a host atom, which it has pushed away. These are single hops, often uphill or with neighbours moving too, and not a path across the film.", "method": "Plane-wave PAW DFT in our DFT code, in neutral cells at the host's own lattice, with a Gaussian smearing of 0.1 eV and no vibrational terms. r²SCAN relaxed the atoms to about 0.025 eV/Å, and ran climbing-image elastic bands to 0.06, at the one k-point (¼, ¼, ¼) and without the program's default test that a top has only one unstable direction. Its energies are single points with a search for lower electronic states, on a shifted 2×2×2 mesh, with a smooth cutoff centred on 510 eV, and are extrapolated to no smearing. PBEsol and RPBE have the same structures, scaled to the host's volume in that functional, with no relaxation or search of their own, so a very low barrier can come out negative. They start from r²SCAN's state, or for a foreign guest from V to Ni afresh, with a moment on it.", "search": "The learned potential PET-MAD-S 1.6 let the guest fall, up to six times, to any lower state that it found within 2 Å or behind a barrier under 0.3 eV. It then pulled it in up to 16 directions until it rested in a well 2 Å or more away, and relaxed up to six of those paths. r²SCAN ran up to four of the lowest. From r²SCAN's start, another learned potential then made bands to up to 32 points around the guest, and r²SCAN ran up to three of the lowest. Where r²SCAN met a lower start, both searches proposed again from there, for up to six rounds in all. r²SCAN's lowest band from the last start that moves the guest 1.8 Å or more is given, with any that ends in a well preferred.", "definitions": "The solution energy is the cell's with the guest, less the host's and that of an atom of the guest's element. Where the host relaxed to a lower state once the guest was taken out, that state is the reference (host_settled_by_eV). The barrier is the path's top over its start, and the top over the element is the sum of those two. Any settling of the glass along the path counts in its top and end. An element's reference is its crystal, relaxed in each functional: hexagonal close-packed Y (μB an atom: 0.7 in r²SCAN, though the real metal is no magnet). A rate is (kT/h) exp(−barrier/kT), with that prefactor assumed, for a guest that is already at the start. It ignores the hop back, and so is no rate of diffusion. Neighbours lie within 0.45 Å of the sum of the two covalent radii. Charges and volumes are Bader's, and are null where the program warned of unstable basins at or beside the guest, and for Be, whose charges proved erratic. Moments are Hirshfeld's, and in a host that is otherwise no magnet a small one on the cell alone may be an artefact. atoms_near lists those within 3.6 Å of the guest, by their x, y and z from it in Å. band is at the one k-point, and gives each image's distance of the guest from its start in Å, and its energy in eV. Of the other bands, an unfinished one was usually stopped as too high, so its top is no saddle, and one to no well ends under 0.05 eV below its top. band's_warnings are the program's own codes. estimated_change_at_a_relaxed_volume_eV comes from the pressures and the bulk modulus, and isn't included in any value.", "lab_check": "This missed its check. In 16 scored cases in glasses of metals alone, the main method's mean barrier was on average 48% from the measured activation energy of diffusion (Hahn et al., 1987; Dörner and Mehrer, 1991; Sharma et al., 1994; Faupel et al., 2003; Rigoni et al., 2024), and too low in all, where our mark was 20%. So these single hops' barriers and rates shouldn't be taken for those of long-range diffusion. Changes between guests in one glass were off by a mean of 0.18 eV, or 65% of their measured size, and 8 of the 8 over 0.3 eV had the right sign. Ag's mean barrier in CuZr was 32% over a doubtful measurement that we had set aside beforehand. No solution energy was checked.", "known_errors": "Sites differ, so in nitrides and carbides a case's mean solution energy has a standard error of about 0.24 eV (34% of its typical size), and its mean barrier one of 0.23 eV (18%). In other hosts those are 0.16 eV (26%) and 0.18 eV (16%). A missed path leaves a barrier too high, and a missed site leaves a solution energy too high and usually its barrier too low. A settling of the glass that no run exposed counts as binding, and leaves a solution energy too low. The later rounds of the search lowered the first round's top by over 0.1 eV in 161 of 791 voids. In 5% of hops the motion across the top is chiefly the host's, so the barrier of the guest's own step may differ. In 15 cases, a search twice as hard from another seed moved 90 solution energies by a mean of 0.24 eV (31% of their mean size): 22 down and 14 up by over 0.1 eV, and at worst by 2.0. It moved 88 barriers by a mean of 0.29 eV (22% of their mean size): 22 down and 24 up by over 0.1 eV, and at worst by 2.5. It moved those 15 cases' mean barriers by a mean of 0.16 eV (12% of their mean size). Going from the one k-point to the mesh moved 1309 barriers of voids and vacancies by a mean of 0.05 eV (5% of their mean size), and a 3×3×3 mesh then moved 16 voids' barriers by a mean of 0.02 eV (1% of their mean size). VASP's r²SCAN, on the same structures, differed from 23 barriers by a mean of 0.005 eV (0.5% of their mean size). The test of a top's order left 13 voids' barriers unchanged, 12 of them in metallic glasses. Three more, in trial cells of nitrides, gave no comparison, as the repeat found a lower start. No larger cell was tried.", "the_host": {"cells": "3 periodic cells with no surface, chosen from four or five for a low energy and no strong Bragg peak, though so small a cell can be partly ordered or demixed. Learned potentials quenched them from the melt (NEP89, under 1 GPa, at about 2 and 8 K/ps). The learned PET-MAD-S 1.6 annealed each briefly and kept whichever of 450 or more local disturbances, swaps of unlike atoms among them, lowered it, and r²SCAN relaxed it to about zero stress. Such a glass can still settle further, and a deposited film can be more porous, less pure or crystalline.", "atoms_in_a_cell": {"Ni": 50, "Ta": 50}, "in_r²SCAN_without_spin": {"density_g_cm3": 13.91, "one_cell's_rough_bulk_modulus_GPa": 230, "states_at_the_Fermi_level_per_eV_and_atom": 0.83, "mean_Bader_charges_e": {"Ni": -0.81, "Ta": 0.81}}}, "over_the_voids": {"solution_energy_eV": {"count": 6, "mean": {"r²SCAN": 1.73, "PBEsol": 1.55, "RPBE": 1.49}, "r²SCAN's_range": [0.71, 3.16], "r²SCAN's_standard_error": 0.36, "methods'_agreement_beyond_0.05_eV": {"on_each_member's_sign": {"agree": 6, "disagree": 0}, "on_each_pair's_order": {"agree": 15, "disagree": 0}}}, "barrier_eV": {"count": 6, "mean": {"r²SCAN": 1.91, "PBEsol": 1.89, "RPBE": 1.79}, "r²SCAN's_range": [1.0, 2.89], "r²SCAN's_standard_error": 0.25, "methods'_agreement_beyond_0.05_eV": {"on_each_member's_sign": {"agree": 6, "disagree": 0}, "on_each_pair's_order": {"agree": 12, "disagree": 1, "too_close_to_tell": 2}}}, "top_over_the_element_eV": {"count": 6, "mean": {"r²SCAN": 3.63, "PBEsol": 3.44, "RPBE": 3.28}, "r²SCAN's_range": [2.83, 4.16], "r²SCAN's_standard_error": 0.23, "methods'_agreement_beyond_0.05_eV": {"on_each_member's_sign": {"agree": 6, "disagree": 0}, "on_each_pair's_order": {"agree": 12, "disagree": 3}}}}, "voids": [{"cell": 1, "took_the_site_of_a_host_atom": "Ni", "solution_energy_eV": {"r²SCAN": 3.16, "PBEsol": 2.87, "RPBE": 2.91}, "barrier_eV": {"r²SCAN": 1.0, "PBEsol": 0.99, "RPBE": 0.9}, "top_over_the_element_eV": {"r²SCAN": 4.16, "PBEsol": 3.85, "RPBE": 3.81}, "end_over_start_eV": {"r²SCAN": 0.78, "PBEsol": 0.9, "RPBE": 0.76}, "log10_of_the_hop's_rate_per_s": {"100 °C": {"r²SCAN": -0.6, "PBEsol": -0.4, "RPBE": 0.7, "spread": 1.3}, "400 °C": {"r²SCAN": 5.6, "PBEsol": 5.8, "RPBE": 6.4, "spread": 0.8}}, "in_r²SCAN": {"start's_distance_from_the_void_Å": 1.5, "at_the_start": {"neighbours": {"Ni": {"count": 5, "shortest_Å": 2.5, "mean_Å": 3.0}, "Ta": {"count": 9, "shortest_Å": 2.77, "mean_Å": 3.04}}, "charge_e": 1.19, "volume_Å³": 13.9, "moment_μB": 0.0, "atoms_near": "Ni -1.62 -1.50 -1.16; Ni 2.29 -1.15 -0.86; Ta 0.70 2.22 1.50; Ta 1.38 -1.03 2.23; Ta 0.31 -0.52 -2.76; Ni -1.49 2.50 0.24; Ta 0.29 2.42 -1.80; Ta -1.70 -2.14 1.49; Ta -2.42 0.63 1.89; Ta -2.81 0.97 -1.05; Ta 0.35 -3.06 -0.88; Ta 3.04 1.17 0.44; Ni 2.40 1.09 -2.07; Ni -0.32 0.47 3.48"}, "host_atoms_displaced_over_1_Å_at_the_start": {"Ni": 5, "Ta": 2}, "rise_in_the_cell's_pressure_on_insertion_GPa": 4.06, "estimated_change_at_a_relaxed_volume_eV": {"solution_energy": -0.32, "barrier": -0.06}, "at_the_top": {"neighbours": {"Ni": {"count": 6, "shortest_Å": 2.56, "mean_Å": 2.93}, "Ta": {"count": 8, "shortest_Å": 2.7, "mean_Å": 3.09}}, "charge_e": 1.17, "volume_Å³": 14.0, "moment_μB": 0.0, "atoms_near": "Ni -2.55 -0.02 -0.20; Ni 1.24 -1.31 -1.90; Ta -0.28 -0.87 2.54; Ni 1.17 1.31 -2.06; Ta 2.12 1.74 0.68; Ta -1.25 -0.36 -2.57; Ta -0.62 2.52 1.49; Ni 2.67 -0.54 1.41; Ta 1.36 -2.64 0.84; Ni 2.96 0.05 -0.95; Ta -1.09 2.44 -1.66; Ta -0.80 -2.93 -1.14; Ni 0.95 1.37 3.12"}, "moving_most_across_the_top": "Ni, 2.6 Å from the guest", "at_the_end": {"neighbours": {"Ni": {"count": 7, "shortest_Å": 2.46, "mean_Å": 2.83}, "Ta": {"count": 9, "shortest_Å": 2.73, "mean_Å": 3.24}}, "charge_e": 1.41, "volume_Å³": 13.4, "moment_μB": 0.0}, "jump_Å": 2.72, "neighbours_left_behind": 7, "other_atoms_that_moved_over_1_Å": ["Ni 2.4", "Ni 2.2", "Ta 2.2", "Ta 1.2", "Ni 1.2", "Ta 1.1"], "band": [[0.0, 0.0], [0.3, 0.3], [0.7, 0.45], [1.1, 0.87], [1.4, 1.05], [1.7, 0.13], [1.7, 0.49], [1.7, 0.91], [1.8, 0.71], [2.1, 0.75], [2.7, 0.69]], "band's_warnings": ["neb_end_point"], "other_bands'_tops_eV": ["1.14", "2.52 (unfinished)"], "moved_with_spin": false, "rise_in_the_cell's_pressure_from_start_to_top_GPa": 0.37}}, {"cell": 1, "solution_energy_eV": {"r²SCAN": 1.16, "PBEsol": 1.05, "RPBE": 0.98}, "barrier_eV": {"r²SCAN": 2.89, "PBEsol": 2.95, "RPBE": 2.75}, "top_over_the_element_eV": {"r²SCAN": 4.04, "PBEsol": 4.0, "RPBE": 3.73}, "end_over_start_eV": {"r²SCAN": 1.64, "PBEsol": 1.72, "RPBE": 1.55}, "log10_of_the_hop's_rate_per_s": {"100 °C": {"r²SCAN": -26.1, "PBEsol": -26.9, "RPBE": -24.2, "spread": 2.7}, "400 °C": {"r²SCAN": -8.5, "PBEsol": -8.9, "RPBE": -7.4, "spread": 1.5}}, "in_r²SCAN": {"start's_distance_from_the_void_Å": 2.2, "at_the_start": {"neighbours": {"Ni": {"count": 8, "shortest_Å": 2.68, "mean_Å": 3.21}, "Ta": {"count": 9, "shortest_Å": 3.02, "mean_Å": 3.28}}, "charge_e": 1.54, "volume_Å³": 15.1, "moment_μB": 0.0, "atoms_near": "Ni 2.68 0.06 0.14; Ta -0.72 -2.93 0.13; Ta -2.03 -1.19 1.99; Ta 1.74 2.37 -1.02; Ta 0.15 2.67 1.60; Ni -1.30 2.84 -0.51; Ta -2.59 -1.47 -1.10; Ni 2.01 -2.31 0.88; Ni -0.03 -2.32 -2.19; Ni -1.68 1.18 2.47; Ta -0.33 1.72 -2.82; Ni 0.33 -2.08 2.58; Ta 2.27 -0.88 -2.28; Ni 2.34 1.70 1.85; Ni 0.52 0.76 3.32; Ta -3.37 0.94 0.44"}, "host_atoms_displaced_over_1_Å_at_the_start": {"Ni": 7, "Ta": 3}, "rise_in_the_cell's_pressure_on_insertion_GPa": 4.63, "estimated_change_at_a_relaxed_volume_eV": {"solution_energy": -0.42, "barrier": -0.16}, "at_the_top": {"neighbours": {"Ni": {"count": 7, "shortest_Å": 2.69, "mean_Å": 3.04}, "Ta": {"count": 9, "shortest_Å": 2.83, "mean_Å": 3.24}}, "charge_e": 1.43, "volume_Å³": 14.6, "moment_μB": 0.0, "atoms_near": "Ni -1.14 2.26 0.90; Ta 0.77 -2.36 1.37; Ta 2.21 1.85 0.08; Ta -0.62 0.15 -2.89; Ni -2.55 -0.62 -1.53; Ni -1.09 0.40 2.83; Ni 0.18 2.83 -1.15; Ni 1.21 -1.29 -2.52; Ta -2.01 -2.42 0.04; Ni 2.77 -0.69 1.33; Ni 0.40 -3.00 -1.03; Ta -3.05 0.21 1.23; Ta 0.69 2.05 2.59; Ta -2.58 1.86 -1.13; Ta 2.87 -1.64 -0.92"}, "moving_most_across_the_top": "Ta, 2.8 Å from the guest", "at_the_end": {"neighbours": {"Ni": {"count": 8, "shortest_Å": 2.53, "mean_Å": 2.97}, "Ta": {"count": 11, "shortest_Å": 3.04, "mean_Å": 3.49}}, "charge_e": 1.56, "volume_Å³": 14.3, "moment_μB": 0.0}, "jump_Å": 2.68, "neighbours_left_behind": 8, "other_atoms_that_moved_over_1_Å": ["Ta 3.0", "Ni 2.3", "Ta 2.2", "Ta 2.1", "Ni 1.4", "Ta 1.2", "Ni 1.1", "Ta 1.1"], "band": [[0.0, 0.0], [0.1, 0.22], [0.4, 1.63], [0.9, 2.5], [1.4, 2.84], [1.8, 2.65], [2.0, 2.03], [2.4, 1.67], [2.6, 1.3], [2.6, 1.99], [2.7, 1.64]], "band's_warnings": ["neb_end_point"], "moved_with_spin": false, "rise_in_the_cell's_pressure_from_start_to_top_GPa": 0.79}}, {"cell": 2, "solution_energy_eV": {"r²SCAN": 1.37, "PBEsol": 1.31, "RPBE": 1.21}, "barrier_eV": {"r²SCAN": 1.83, "PBEsol": 1.72, "RPBE": 1.65}, "top_over_the_element_eV": {"r²SCAN": 3.21, "PBEsol": 3.03, "RPBE": 2.86}, "end_over_start_eV": {"r²SCAN": 0.09, "PBEsol": -0.1, "RPBE": -0.08}, "log10_of_the_hop's_rate_per_s": {"100 °C": {"r²SCAN": -11.9, "PBEsol": -10.3, "RPBE": -9.3, "spread": 2.6}, "400 °C": {"r²SCAN": -0.6, "PBEsol": 0.3, "RPBE": 0.8, "spread": 1.4}}, "in_r²SCAN": {"start's_distance_from_the_void_Å": 3.0, "at_the_start": {"neighbours": {"Ni": {"count": 7, "shortest_Å": 2.48, "mean_Å": 2.79}, "Ta": {"count": 11, "shortest_Å": 3.12, "mean_Å": 3.48}}, "charge_e": 1.54, "volume_Å³": 13.5, "moment_μB": 0.0, "atoms_near": "Ni 0.14 -1.90 -1.58; Ni 2.50 0.42 0.45; Ni -0.89 0.50 2.45; Ni -0.36 2.06 -1.71; Ni -1.13 -0.01 -2.50; Ni -1.46 2.25 0.67; Ta 0.69 2.44 1.83; Ta -2.50 -1.79 -0.85; Ta 1.49 0.04 2.89; Ta -0.50 -3.18 0.48; Ta -2.90 1.09 -1.11; Ta 2.38 -2.03 1.31; Ta 2.91 -1.33 -1.60; Ni 0.25 -2.24 2.79; Ni 0.84 3.49 -0.27"}, "host_atoms_displaced_over_1_Å_at_the_start": {"Ni": 1, "Ta": 1}, "rise_in_the_cell's_pressure_on_insertion_GPa": 4.65, "estimated_change_at_a_relaxed_volume_eV": {"solution_energy": -0.42, "barrier": -0.03}, "at_the_top": {"neighbours": {"Ni": {"count": 8, "shortest_Å": 2.55, "mean_Å": 2.9}, "Ta": {"count": 7, "shortest_Å": 2.84, "mean_Å": 3.15}}, "charge_e": 1.44, "volume_Å³": 13.7, "moment_μB": 0.0, "atoms_near": "Ni 0.00 -2.53 0.30; Ni -1.79 0.64 -1.83; Ni -0.90 2.49 -0.69; Ni -2.48 -1.36 0.20; Ta 0.67 1.21 -2.48; Ni 2.51 -0.28 -1.42; Ta 0.05 -1.45 2.60; Ta -2.05 0.07 2.26; Ni -1.25 -2.27 -1.73; Ta 2.52 1.72 0.68; Ni -2.85 1.31 0.28; Ni 0.80 0.96 2.99; Ta -0.05 2.84 1.59; Ta 1.37 -2.45 -1.82; Ta 2.95 -1.61 0.76"}, "moving_most_across_the_top": "the guest", "at_the_end": {"neighbours": {"Ni": {"count": 10, "shortest_Å": 2.78, "mean_Å": 3.02}, "Ta": {"count": 8, "shortest_Å": 2.97, "mean_Å": 3.21}}, "charge_e": 1.55, "volume_Å³": 13.7, "moment_μB": 0.0}, "jump_Å": 3.02, "neighbours_left_behind": 11, "other_atoms_that_moved_over_1_Å": ["Ni 2.1", "Ni 2.1", "Ni 2.1", "Ta 1.8", "Ni 1.6", "Ni 1.5", "Ta 1.5", "Ta 1.4", "Ta 1.2", "Ta 1.1"], "band": [[0.0, 0.0], [0.6, 0.41], [1.0, 0.76], [1.3, 1.72], [1.5, 1.01], [1.9, 1.86], [2.4, 1.8], [2.9, 1.55], [2.9, 1.27], [2.9, 0.89], [3.0, 0.22]], "moved_with_spin": false, "rise_in_the_cell's_pressure_from_start_to_top_GPa": 0.18}}, {"cell": 2, "solution_energy_eV": {"r²SCAN": 0.71, "PBEsol": 0.51, "RPBE": 0.52}, "barrier_eV": {"r²SCAN": 2.12, "PBEsol": 2.17, "RPBE": 2.03}, "top_over_the_element_eV": {"r²SCAN": 2.83, "PBEsol": 2.68, "RPBE": 2.55}, "end_over_start_eV": {"r²SCAN": 1.83, "PBEsol": 1.87, "RPBE": 1.75}, "log10_of_the_hop's_rate_per_s": {"100 °C": {"r²SCAN": -15.8, "PBEsol": -16.4, "RPBE": -14.5, "spread": 1.9}, "400 °C": {"r²SCAN": -2.7, "PBEsol": -3.1, "RPBE": -2.0, "spread": 1.1}}, "in_r²SCAN": {"start's_distance_from_the_void_Å": 3.4, "at_the_start": {"neighbours": {"Ni": {"count": 8, "shortest_Å": 2.69, "mean_Å": 2.9}, "Ta": {"count": 9, "shortest_Å": 2.8, "mean_Å": 3.28}}, "charge_e": 1.47, "volume_Å³": 13.6, "moment_μB": 0.0, "atoms_near": "Ni 0.20 1.83 -1.97; Ni 2.15 -0.44 1.59; Ni 0.67 -2.51 0.78; Ta -2.59 0.17 1.06; Ni 1.45 0.05 -2.48; Ni -1.01 -0.33 -2.74; Ta 2.26 -1.66 -1.15; Ni -2.59 -1.22 -1.01; Ni 1.31 2.19 1.72; Ta 2.82 1.32 -0.15; Ni -0.88 1.27 2.73; Ta -2.35 1.60 -1.34; Ta -1.19 2.87 0.71; Ta -0.19 -1.11 3.07; Ta -0.62 -2.92 -1.55"}, "host_atoms_displaced_over_1_Å_at_the_start": {"Ni": 4, "Ta": 1}, "rise_in_the_cell's_pressure_on_insertion_GPa": 4.14, "estimated_change_at_a_relaxed_volume_eV": {"solution_energy": -0.33, "barrier": -0.07}, "at_the_top": {"neighbours": {"Ni": {"count": 6, "shortest_Å": 2.48, "mean_Å": 2.97}, "Ta": {"count": 9, "shortest_Å": 2.86, "mean_Å": 3.21}}, "charge_e": 1.27, "volume_Å³": 14.2, "moment_μB": 0.0, "atoms_near": "Ni 1.38 1.99 0.52; Ni -2.00 -1.11 1.12; Ni -0.73 2.10 -1.61; Ta -1.77 2.08 0.84; Ta 2.73 -0.87 0.42; Ta 1.32 -1.63 -2.13; Ta 0.15 -2.94 0.51; Ni 1.21 0.79 2.74; Ta -1.72 -2.14 -1.48; Ta -3.19 0.40 -0.77; Ta 1.79 1.53 -2.41; Ta -1.42 0.33 3.07; Ni 1.60 -1.64 2.58; Ni -1.95 -0.06 -2.89"}, "moving_most_across_the_top": "Ni, 3.5 Å from the guest", "at_the_end": {"neighbours": {"Ni": {"count": 5, "shortest_Å": 2.48, "mean_Å": 2.89}, "Ta": {"count": 9, "shortest_Å": 2.89, "mean_Å": 3.18}}, "charge_e": 1.28, "volume_Å³": 14.2, "moment_μB": 0.0}, "jump_Å": 2.34, "neighbours_left_behind": 9, "other_atoms_that_moved_over_1_Å": ["Ni 3.3", "Ni 2.9", "Ni 2.1"], "band": [[0.0, 0.0], [0.2, 0.32], [0.5, 1.54], [0.7, 1.66], [0.8, 1.7], [0.7, 1.65], [1.3, 2.03], [1.8, 1.48], [2.1, 1.84], [2.3, 2.11], [2.3, 1.89]], "other_bands'_tops_eV": ["2.66", "2.86"], "moved_with_spin": false, "rise_in_the_cell's_pressure_from_start_to_top_GPa": 0.4}}, {"cell": 3, "took_the_site_of_a_host_atom": "Ni", "doubts": ["Some of these results are doubtful; see the notes after them."], "solution_energy_eV": {"r²SCAN": 1.61, "PBEsol": 1.4, "RPBE": 1.35}, "barrier_eV": {"r²SCAN": 1.83, "PBEsol": 1.79, "RPBE": 1.7}, "top_over_the_element_eV": {"r²SCAN": 3.44, "PBEsol": 3.18, "RPBE": 3.05}, "end_over_start_eV": {"r²SCAN": 1.31, "PBEsol": 1.27, "RPBE": 1.17}, "log10_of_the_hop's_rate_per_s": {"100 °C": {"r²SCAN": -11.8, "PBEsol": -11.3, "RPBE": -10.0, "spread": 1.8}, "400 °C": {"r²SCAN": -0.5, "PBEsol": -0.2, "RPBE": 0.5, "spread": 1.0}}, "in_r²SCAN": {"start's_distance_from_the_void_Å": 3.4, "at_the_start": {"neighbours": {"Ni": {"count": 6, "shortest_Å": 2.53, "mean_Å": 2.78}, "Ta": {"count": 10, "shortest_Å": 2.97, "mean_Å": 3.32}}, "charge_e": 1.45, "volume_Å³": 13.8, "moment_μB": 0.0, "atoms_near": "Ni 0.19 -2.52 0.10; Ni 0.12 -1.26 2.24; Ni -0.91 2.40 -0.47; Ni 2.00 0.32 2.00; Ni 1.59 2.23 -0.92; Ta 1.69 -1.52 -1.91; Ta -2.62 0.75 1.48; Ta -0.11 1.23 -2.86; Ta -2.73 0.81 -1.28; Ta 0.83 2.64 1.66; Ni -2.06 -2.38 -0.75; Ta 3.27 0.33 -0.37; Ta -1.10 -1.62 -2.80; Ta 2.53 -2.13 1.15"}, "host_atoms_displaced_over_1_Å_at_the_start": {"Ni": 3, "Ta": 2}, "rise_in_the_cell's_pressure_on_insertion_GPa": 4.36, "estimated_change_at_a_relaxed_volume_eV": {"solution_energy": -0.37, "barrier": -0.04}, "at_the_top": {"neighbours": {"Ni": {"count": 6, "shortest_Å": 2.42, "mean_Å": 2.75}, "Ta": {"count": 9, "shortest_Å": 2.88, "mean_Å": 3.24}}, "charge_e": 1.29, "volume_Å³": 13.4, "moment_μB": 0.0, "atoms_near": "Ni 1.09 -0.25 2.15; Ni 0.84 2.05 -1.19; Ni -1.89 1.77 -0.66; Ni -1.13 -1.49 1.92; Ni -0.89 -2.67 -0.24; Ta -0.16 2.35 1.66; Ta 0.74 -1.91 -2.03; Ta -2.65 -0.75 -0.90; Ta 3.03 -0.05 -0.66; Ta 1.58 -2.58 0.97; Ta -1.03 0.70 -3.00; Ni 1.55 0.34 -2.98; Ta 2.47 2.33 0.86"}, "moving_most_across_the_top": "Ta, 5.4 Å from the guest", "at_the_end": {"neighbours": {"Ni": {"count": 9, "shortest_Å": 2.45, "mean_Å": 3.01}, "Ta": {"count": 7, "shortest_Å": 2.72, "mean_Å": 3.09}}, "charge_e": 1.33, "volume_Å³": 13.9, "moment_μB": 0.0}, "jump_Å": 1.88, "neighbours_left_behind": 5, "other_atoms_that_moved_over_1_Å": ["Ta 2.0", "Ta 1.9", "Ta 1.8"], "band": [[0.0, 0.0], [0.2, 0.13], [0.5, 0.61], [0.7, 1.12], [0.9, 1.5], [1.0, 1.76], [1.1, 1.88], [1.2, 1.8], [1.4, 1.67], [1.7, 1.53], [1.9, 1.44]], "moved_with_spin": false, "rise_in_the_cell's_pressure_from_start_to_top_GPa": 0.24}, "notes_on_the_results": {"doubts": ["The motion across the top is chiefly that of other atoms, so the barrier of the hopping atom's own step may differ."]}}, {"cell": 3, "solution_energy_eV": {"r²SCAN": 2.35, "PBEsol": 2.17, "RPBE": 1.98}, "barrier_eV": {"r²SCAN": 1.77, "PBEsol": 1.76, "RPBE": 1.7}, "top_over_the_element_eV": {"r²SCAN": 4.12, "PBEsol": 3.92, "RPBE": 3.68}, "end_over_start_eV": {"r²SCAN": 1.02, "PBEsol": 1.11, "RPBE": 1.07}, "log10_of_the_hop's_rate_per_s": {"100 °C": {"r²SCAN": -11.0, "PBEsol": -10.8, "RPBE": -10.1, "spread": 0.9}, "400 °C": {"r²SCAN": -0.1, "PBEsol": 0.0, "RPBE": 0.4, "spread": 0.5}}, "in_r²SCAN": {"start's_distance_from_the_void_Å": 3.7, "at_the_start": {"neighbours": {"Ni": {"count": 9, "shortest_Å": 2.67, "mean_Å": 2.93}, "Ta": {"count": 8, "shortest_Å": 2.92, "mean_Å": 3.35}}, "charge_e": 1.47, "volume_Å³": 13.9, "moment_μB": 0.0, "atoms_near": "Ni 2.25 -0.01 1.42; Ni -2.72 -0.43 0.33; Ni -1.45 1.90 -1.52; Ni 2.17 -1.33 -1.33; Ni -2.09 -0.54 -1.92; Ni -1.18 -1.96 1.78; Ta -0.20 -1.98 -2.13; Ni 0.85 2.44 -1.36; Ta -2.00 1.92 1.21; Ta 1.33 2.51 1.06; Ta 0.79 -2.97 0.56; Ni -0.19 0.39 -3.21; Ta 0.17 0.86 3.12; Ni -1.91 -2.66 -0.49; Ta 2.27 0.94 -2.45"}, "host_atoms_displaced_over_1_Å_at_the_start": {"Ni": 10, "Ta": 7}, "rise_in_the_cell's_pressure_on_insertion_GPa": 4.87, "estimated_change_at_a_relaxed_volume_eV": {"solution_energy": -0.47, "barrier": -0.06}, "at_the_top": {"neighbours": {"Ni": {"count": 7, "shortest_Å": 2.57, "mean_Å": 2.93}, "Ta": {"count": 9, "shortest_Å": 2.86, "mean_Å": 3.21}}, "charge_e": 1.41, "volume_Å³": 13.7, "moment_μB": 0.0, "atoms_near": "Ni -2.40 0.41 -0.85; Ni -0.98 -1.54 -1.91; Ni 1.25 1.49 -1.85; Ta 2.01 -1.72 -1.09; Ni 1.26 -2.34 1.18; Ni -1.01 0.93 -2.65; Ta 0.07 -0.71 2.91; Ta -1.80 1.31 2.03; Ta 1.12 2.15 1.92; Ta -0.94 2.96 -0.11; Ni 2.94 1.16 -0.09; Ta 2.65 -0.51 1.74; Ta -2.86 -1.99 -0.13; Ta 0.74 -0.55 -3.37; Ni -1.92 -2.04 2.23; Ta -0.73 -3.51 0.15"}, "moving_most_across_the_top": "Ni, 5.4 Å from the guest", "at_the_end": {"neighbours": {"Ni": {"count": 8, "shortest_Å": 2.54, "mean_Å": 3.01}, "Ta": {"count": 9, "shortest_Å": 2.78, "mean_Å": 3.22}}, "charge_e": 1.37, "volume_Å³": 13.7, "moment_μB": 0.0}, "jump_Å": 2.73, "neighbours_left_behind": 6, "other_atoms_that_moved_over_1_Å": ["Ni 3.2", "Ni 3.0", "Ni 1.2", "Ta 1.1", "Ni 1.1"], "band": [[0.0, 0.0], [0.1, 0.31], [0.5, 0.09], [0.9, 0.53], [1.2, 1.4], [1.4, 1.44], [1.7, 1.52], [2.0, 1.75], [2.2, 1.5], [2.6, 1.44], [2.7, 0.91]], "moved_with_spin": false, "rise_in_the_cell's_pressure_from_start_to_top_GPa": 0.31}}], "run_times": ["a search for paths on the learned potential PET-MAD-S 1.6 (101 atoms): 5,998 s on 16 vCPUs (AMD EPYC).", "r²SCAN relaxations and elastic bands in our DFT code, for a guest in a void, 8 runs (101 atoms): 44 to 147 s each on one H100.", "searches for saddles and their ends with a learned potential, and not DFT, 6 runs (101 atoms): 4 to 81 s each on one shared H100.", "searches for lower electronic states, and single points in r²SCAN, PBEsol and RPBE, in our DFT code, 7 runs (100 to 101 atoms): 60 to 215 s each on one H100.", "a search for paths on the learned potential PET-MAD-S 1.6 (101 atoms): 1,609 s on 4 vCPUs (AMD EPYC).", "r²SCAN relaxation of an element's crystal in our DFT code (2 atoms): 22 s on 8 vCPUs (AMD EPYC).", "PBEsol relaxation of an element's crystal in our DFT code (2 atoms): 14 s on 8 vCPUs (AMD EPYC).", "RPBE relaxation of an element's crystal in our DFT code (2 atoms): 13 s on 8 vCPUs (AMD EPYC).", "searches for lower electronic states, and single points in r²SCAN, PBEsol and RPBE, in our DFT code, 2 runs (100 atoms): 58 to 72 s each on one H200."]}